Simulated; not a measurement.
{"formula": "C14H10BrN3O3S", "space_group": "P-1", "property": "spin–orbit splittings at the band edges", "method": {"name": "r²SCAN with spin–orbit coupling", "program": "dft", "known_error": "In our tests on 11 semiconductors with no atom heavier than tellurium, r²SCAN's split-off energies were typically 5% under the measured ones (in Carrier and Wei, arXiv:cond-mat/0403409), while its gaps are usually too narrow, and its spin splittings have had only one test against measurement (Sakano et al., arXiv:1205.3005)."}, "notes": ["The bands, and so the gap, were made self-consistent with spin–orbit coupling, with no atom moved.", "The crystal has an inversion, which with time reversal keeps every level twofold, so no band's spins are split.", "Coordinates of k are in the reciprocal axes of the conventional cell."], "caution": "The crystal's structure or ground state is in some doubt; see the notes after the results.", "structure": {"cell": {"a": 6.963, "b": 8.798, "c": 11.883, "alpha": 86.94, "beta": 74.72, "gamma": 88.43}, "sites": [["C", "2i", 0.0393, 0.2671, 0.0506], ["C", "2i", 0.0511, 0.8842, 0.5934], ["C", "2i", 0.0567, 0.5284, 0.8183], ["C", "2i", 0.0964, 0.9631, 0.6806], ["C", "2i", 0.1083, 0.6432, 0.8812], ["C", "2i", 0.1427, 0.5013, 0.1724], ["C", "2i", 0.1998, 0.8024, 0.5185], ["C", "2i", 0.2158, 0.4389, 0.739], ["C", "2i", 0.2368, 0.2969, 0.045], ["C", "2i", 0.2884, 0.9616, 0.6945], ["C", "2i", 0.2914, 0.414, 0.1031], ["C", "2i", 0.311, 0.3671, 0.531], ["C", "2i", 0.3927, 0.7986, 0.5316], ["C", "2i", 0.4365, 0.8792, 0.6197], ["H", "2i", 0.003, 0.1752, 0.0031], ["H", "2i", 0.0985, 0.115, 0.4165], ["H", "2i", 0.0716, 0.4931, 0.611], ["H", "2i", 0.1652, 0.7393, 0.4505], ["H", "2i", 0.1829, 0.5938, 0.2179], ["H", "2i", 0.2633, 0.665, 0.8744], ["H", "2i", 0.3231, 0.0235, 0.7628], ["H", "2i", 0.4462, 0.436, 0.0957], ["H", "2i", 0.414, 0.1208, 0.3701], ["H", "2i", 0.4824, 0.2892, 0.6321], ["O", "2i", 0.346, 0.0876, 0.9352], ["O", "2i", 0.3574, 0.38, 0.7688], ["O", "2i", 0.4324, 0.7618, 0.0362], ["N", "2i", 0.1881, 0.4322, 0.6286], ["N", "2i", 0.3945, 0.2005, 0.976], ["N", "2i", 0.4618, 0.2811, 0.5505], ["S", "2i", 0.2649, 0.4056, 0.4014], ["Br", "2i", 0.1107, 0.9286, 0.2158]], "relaxed_in": "r²SCAN+rVV10", "starting_structure": "a measured one from the Crystallography Open Database"}, "values": {"r²SCAN_gap_without_the_coupling_eV": 1.8, "r²SCAN_gap_with_the_coupling_eV": 1.79, "valence_top_at": "near k = (−0.4, 0.29, 0.28)", "conduction_bottom_at": "zone-boundary point k = (0.5, 0, 0.5)", "valence_spin_splitting_meV": 0, "valence_spin_splitting_coefficient_α_eV_Å": 0, "conduction_spin_splitting_meV": 0, "conduction_spin_splitting_coefficient_α_eV_Å": 0}, "ground_state": {"method": "r²SCAN+rVV10", "program": "dft", "energy_above_hull_meV_per_atom": 354, "magnetic_order": "none"}, "notes_on_the_results": {"notes": ["Without the coupling, neither edge is a threefold level that lies clear of the other bands, so no split-off energy is given.", "The remaining notes are on the crystal's structure and ground state.", "In our tests on crystals of molecules, so narrow a gap in r²SCAN+rVV10 was typically 25 to 40% narrower than HSE06's, which may itself be too narrow."]}, "run_times": {"this_property": ["r²SCAN single point, 2 runs (64 atoms): 12 s (18 k-points) and 43 s (72 k-points) on 16 vCPUs (Intel Xeon).", "r²SCAN single point with band energies, 4 runs (64 atoms, 18 k-points): from 20 s (bands at 15 k-points) to 52 s (bands at 96 k-points) on 16 vCPUs (Intel Xeon), summing to 2.1 min.", "r²SCAN+SOC single point with band energies (64 atoms, 18 k-points, with a search for the band edges over many further k-points): 69 s on 16 vCPUs (Intel Xeon).", "Together these used 67 vCPU-minutes."]}}